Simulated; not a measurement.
{"formula": "MnTa2F12", "space_group": "P-1", "property": "refractive index and optical absorption", "method": {"name": "r²SCAN+U+rVV10 by independent particles, moved to HSE06's gap, without excitons, local fields, phonons or spin–orbit coupling", "program": "dft", "known_error": "We have no test on magnets, and in our tests on 54 other crystals with direct gaps over 1.2 eV, it missed the refractive index measured below the gap by 3% on average."}, "notes": ["In a magnet one shift for all transitions is crude, and those within an ion's own shell, which colour many such crystals, are missing. Local fields would lower the index and the absorption most for light polarised perpendicular to its layers. In our tests on four layered semiconductors, that index less the one within the layers was 0.2 to 0.6 too high, so a large birefringence may be half the real one, and a small one many times too small or of the wrong sign.", "Spin–orbit coupling, which is left out, narrows the band gap by an estimated 0.11 eV, and may move the onsets by as much.", "The onsets share the error of HSE06's gap. In our tests on 44 magnetic insulators of 3d metals, HSE06 missed the measured gap, mostly an edge of absorption, by 0.7 eV on average, and was usually too wide.", "Coordinates of k are in the reciprocal axes of the conventional cell.", "The remaining notes are on the crystal's structure and ground state.", "In our tests on five chlorides and bromides, the gap in r²SCAN with a U was up to 1.5 eV too narrow. We have tested no fluoride, whose gap may be several eV too narrow.", "With spin–orbit coupling a gap in r²SCAN+U+rVV10 is usually too narrow, so it needn't be nearer the real one than the gap without.", "r²SCAN+U+rVV10 can choose the wrong magnetic order, or give one to a crystal that really has none."], "caution": "The crystal's structure or ground state is in some doubt; see the notes after the results.", "values": {"refractive_index_at_long_wavelengths": 1.55, "electronic_permittivity": 2.41, "refractive_index_at_589_nm": 1.57, "refractive_index_at_589_nm_by_polarisation": {"at 39° from c": 1.55, "at 22° from b": 1.57, "at 32° from a": 1.57}, "birefringence_at_long_wavelengths": 0.019, "birefringence_at_589_nm": 0.021, "abbe_number": 60, "onset_of_direct_absorption_at_1_per_μm_eV": 5.53, "onset_above_band_gap_eV": 0.06, "onset_of_direct_absorption_at_10_per_μm_eV": 5.7, "direct_absorption_at_589_nm_per_μm": 0, "efficiency_of_an_ideal_solar_cell_0.5_μm_thick_by_direct_absorption_percent": 0.0}, "structure": {"cell": {"a": 4.993, "b": 5.465, "c": 8.732, "alpha": 74.54, "beta": 90.04, "gamma": 63.54}, "sites": [["Mn", "1a", 0, 0, 0], ["Ta", "2i", 0.2586, 0.5183, 0.7255], ["F", "2i", 0.0293, 0.2617, 0.4534], ["F", "2i", 0.0031, 0.7339, 0.8635], ["F", "2i", 0.0648, 0.2718, 0.7965], ["F", "2i", 0.466, 0.7351, 0.0704], ["F", "2i", 0.4478, 0.7472, 0.7086], ["F", "2i", 0.4662, 0.7323, 0.3723]], "relaxed_in": "r²SCAN+U+rVV10 (U = 1.7 eV on Mn)", "starting_structure": "a guess, made by putting other elements into another crystal's structure, and relaxing or resizing it with learned potentials"}, "ground_state": {"method": "r²SCAN+U+rVV10", "program": "dft", "energy_above_hull_meV_per_atom": 0, "magnetic_order": "ferromagnetic", "kind_of_order_is_decided_in_this_method": false}, "notes_on_the_results": {"notes": ["Every transition is moved up by 1.24 eV, which makes the least direct gap 5.53 eV, as in HSE06. The band gap in HSE06 is 5.48 eV, and without a phonon or the flip of a spin nothing is absorbed between the two.", "The transition across r²SCAN+U+rVV10's least direct gap, at the zone-boundary point k = (0.5, 0.5, 0.5), is forbidden or nearly so: its Kane energy 2|p|²/m is under 0.01 eV. No transition at that point up to 3.0 eV higher has a mean Kane energy of 1 eV.", "Some polarisation reaches 1 per μm at 5.53 eV, and at 5.66 eV all of them do, a spread of 0.13 eV. The first polarisation lies at 51° from a and the last at 47° from a, 88° apart.", "Up to 13 eV, the mean ε₂, smoothed, has peaks of 0.57 at 5.8 eV, 0.44 at 7.0 eV and 6.6 at 9.1 eV.", "The remaining notes are on the crystal's structure and ground state.", "The magnetic order is undecided, since the lowest states are too close to rank with confidence."]}, "run_times": {"this_property": ["HSE06 single point with band energies (15 atoms, 32 k-points, bands at 4 k-points, spin-polarised): 26 s on 16 vCPUs (AMD EPYC).", "r²SCAN+U+rVV10 single point with independent-particle optics, 2 runs (15 atoms, 240 k-points, spin-polarised): 56 s (1 k-point for the optics, 41 empty bands) and 20 min (60 empty bands) on 16 vCPUs (AMD EPYC).", "Together these used 5.6 vCPU-hours."]}}